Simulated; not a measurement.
{"formula": "RbUOsO6", "space_group": "Imma", "property": "magnetic ordering temperature, exchange couplings and magnons", "method": {"name": "r²SCAN linear response, with a classical Monte Carlo", "program": "The DFT code and UppASD 6.0.2", "known_error": "On insulators it came within a fifth of the measured ordering temperature for 10 of 16 in our first test, but within a quarter for only 3 of 11 in a second, where it gave 0.5 to 5 times the measured one."}, "notes": ["These values belong to the calculated collinear order, which may well not be the real one, and another order would have others.", "The spins are turned slightly, with all the electrons free to relax, and the energy is mapped on E = −Σ J e·e over pairs of unit vectors, so a positive J favours parallel spins.", "The response is on a k-mesh of 125 points, with 192 empty bands and a smearing of 0.05 eV.", "The model leaves out anisotropy, which can hold a collinear order against a small gain.", "The Curie–Weiss temperature is much rougher than an ordering temperature, and can have the wrong sign where couplings compete.", "A coupling's neighbours are the number of such pairs that an atom of its first site has, on average.", "With the same couplings, quantum spins S would have mean-field and Curie–Weiss temperatures (S + 1)/S times as large as these classical ones.", "The values leave out spin–orbit coupling.", "The remaining notes are on the crystal's structure and ground state.", "The ground state's two gaps alone don't show whether spin–orbit coupling has inverted the bands.", "With spin–orbit coupling a gap in r²SCAN is usually too narrow, unless the bands are inverted, so it needn't be nearer the real one than the gap without.", "The magnetic orders were compared without spin–orbit coupling, which is strong on Os, and can change which is lowest.", "r²SCAN can choose the wrong magnetic order, or give one to a crystal that really has none."], "caution": "Some of these results are doubtful; see the notes after them.", "structure": {"cell": {"a": 7.28, "b": 7.826, "c": 10.552}, "sites": [["Rb", "4e", 0, 0.25, 0.595], ["U", "4a", 0, 0, 0], ["Os", "4c", 0.25, 0.25, 0.25], ["O", "4e", 0, 0.25, 0.2934], ["O", "4e", 0, 0.25, 0.9225], ["O", "16j", 0.2063, 0.0736, 0.1229]], "relaxed_in": "r²SCAN", "starting_structure": "a calculated one from the Alexandria database"}, "values": {"neel_temperature_K": null, "mean_field_temperature_K": null, "curie_weiss_temperature_K": -509, "model_keeps_the_order": false, "magnon_bandwidth_meV": null, "mean_spins_with_what_they_induce_μB": {"Os": 2.26}, "chief_couplings": [{"pair": "Os–Os", "distance_Å": 3.64, "neighbours": 2, "spins": "opposed", "J_meV": -74.3}, {"pair": "Os–Os", "distance_Å": 7.28, "neighbours": 2, "spins": "parallel", "J_meV": 11.6}, {"pair": "Os–Os", "distance_Å": 7.51, "neighbours": 4, "spins": "parallel", "J_meV": 0.5}, {"pair": "Os–Os", "distance_Å": 7.51, "neighbours": 4, "spins": "parallel", "J_meV": 0.13}, {"pair": "Os–Os", "distance_Å": 7.83, "neighbours": 2, "spins": "parallel", "J_meV": -1.9}, {"pair": "Os–Os", "distance_Å": 10.92, "neighbours": 2, "spins": "opposed", "J_meV": -4.6}]}, "ground_state": {"method": "r²SCAN", "program": "dft", "energy_above_hull_meV_per_atom": 8, "magnetic_order": "antiferromagnetic"}, "notes_on_the_results": {"notes": ["In this calculation it is an insulator.", "All of one atom's couplings add up to: Os +175 meV. In such a sum each counts as positive where it favours this order. The model fades them out between 7 and 14 Å, and each sum is of the faded ones, though the chief couplings are given whole. In the model, parallel spins lie 153 meV per spin above this order, with the structure held.", "Cooled in UppASD, the model ends in a spiral or canted state, 1.5 meV per spin below this order. That gain is 1.7% of the cooled state's energy. In that state the Os–Os pairs at 7.83 Å that are parallel in this order have a mean cosine of −0.88, and the Os–Os pairs at 8.63 Å that are opposed in this order have a mean cosine of +0.88.", "In a classical Monte Carlo (UppASD) the cooled state orders at 123 K, against 690 K in mean field. Since that state isn't the collinear order that was calculated, neither of its temperatures is given as a value. Its couplings of over a twentieth of the strongest join the spins only into chains. The Monte Carlo's figure then rests on what little holds the order together, and on the shape of the sample that was simulated, so it isn't given as a value. Whether and where the real crystal orders would also depend on quantum fluctuations and on the anisotropy, which is left out.", "The remaining notes are on the crystal's structure and ground state.", "Without a U, the gap in r²SCAN of a compound with moments on an open d shell can be several times too narrow."]}, "run_times": {"this_property": ["r²SCAN single point (18 atoms, 48 k-points, spin-polarised, light settings): 37 s on 4 vCPUs (Intel Xeon).", "r²SCAN single point with exchange couplings (18 atoms, 5×5×5 k-mesh, spin-polarised): 13 min on 16 vCPUs (Intel Xeon).", "UppASD, classical Heisenberg Monte Carlo temperature scan with the model's ground state (2 spins and 82 couplings per cell, supercells of some thousands of spins): 34 s on 16 vCPUs (AMD EPYC).", "Together these used 3.6 vCPU-hours."]}}